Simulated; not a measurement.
{"formula": "TiNi5P", "space_group": "P4/mmm", "property": "relaxed structure and formation energy", "method": {"name": "r²SCAN", "program": "dft", "known_error": "On alloys and other crystals with few anions or none in our tests, it missed measured formation enthalpies by 0.05 eV per atom and volumes by 1.5% on average. Its competing phases and elements may have used one too. Put on one zero, their energies agreed within 0.13 meV per atom in nine of ten, but about one magnetic run in fifty ended in another state."}, "notes": ["A learned potential took the relaxation's first steps, and DFT finished it. No distortion of lower symmetry was looked for, except any that an order of spins or orbitals brings, so the crystal may be unstable against one.", "The hull is built from a list of measured and predicted phases of these elements, in the same method. Most of those were relaxed by a learned potential and then loosely by DFT, which in a few left the potential's cell as it was.", "In our tests the cohesive energies of 22 transition metals missed by 0.4 eV per atom on average, and a compound carries its elements' errors in proportion.", "The states at the Fermi level are averaged over about 0.1 eV.", "A label such as Ni1 counts that element's sites, in the structure's order.", "The formation energy is relative to ω-Ti (lower in r²SCAN than its usual form), ferromagnetic fcc Ni and black P (measured enthalpies usually start from red P or else from white P, which lies higher).", "Our list of phases has no other structure of this formula, so none was compared."], "values": {"formation_energy_eV_per_atom": -0.482, "energy_above_hull_meV_per_atom": 30, "cohesive_energy_eV_per_atom": 4.96, "band_gap_eV": 0.0, "states_at_fermi_level_per_eV_per_atom": 0.49, "unenhanced_sommerfeld_coefficient_mJ_per_K2_per_mol_of_atoms": 1.17, "density_g_per_cm3": 7.65, "volume_Å3_per_atom": 11.55, "magnetic_order": "none", "dimensions_of_bonding": 3, "is_polar": false, "nearest_neighbours_Å": {"Ni–P": 2.23, "Ti–Ni": 2.55}, "neighbours": {"Ti": "12 Ni at 2.55 Å [cuboctahedron]", "Ni1": "4 Ti at 2.55 Å and 8 Ni at 2.55 Å [cuboctahedron]", "Ni2": "2 P at 2.23 Å (108° apart), 7 Ni (6 at 2.55 and 1 at 2.63 Å) and 2 Ti at 2.55 Å", "P": "8 Ni at 2.23 Å [PNi₈ cube]"}, "shortest_distances_of_other_pairs_Å": {"Ti–Ti": 3.6}, "lowest_mixture_of_other_formulas": [{"formula": "TiNi3", "space_group": "P6_3/mmc", "share_of_atoms": 0.449, "formation_energy_eV_per_atom": -0.465, "structure_is_from": "the Materials Project"}, {"formula": "Ni3P", "space_group": "I-4", "share_of_atoms": 0.408, "formation_energy_eV_per_atom": -0.438, "structure_is_from": "the Materials Project"}, {"formula": "Ti3Ni7P4", "space_group": "C2/m", "share_of_atoms": 0.143, "formation_energy_eV_per_atom": -0.871, "structure_is_by_analogy": true}], "energy_above_that_mixture_meV_per_atom": 30}, "structure": {"cell": {"a": 3.599, "c": 6.241}, "sites": [["Ti", "1a", 0, 0, 0], ["Ni", "1c", 0.5, 0.5, 0], ["Ni", "4i", 0, 0.5, 0.2889], ["P", "1d", 0.5, 0.5, 0.5]], "relaxed_in": "r²SCAN", "before_relaxation": {"source": "a calculated one from the Alexandria database", "space_group": "P4/mmm", "cell": {"a": 3.64, "c": 6.289}, "sites": [["Ti", "1a", 0, 0, 0], ["Ni", "1c", 0.5, 0.5, 0], ["Ni", "4i", 0, 0.5, 0.2892], ["P", "1d", 0.5, 0.5, 0.5]]}}, "notes_on_the_results": {"notes": ["The relaxed crystal is itself among the listed phases, one from Alexandria.", "No lower state came from starting with parallel spins."]}, "run_times": {"relaxation_and_ground_state": ["The learned potential PET-OMat, first guess at the structure, which DFT may not use (7 atoms): 19 s on 4 vCPUs (AMD EPYC).", "r²SCAN single point, 5 runs (7 atoms): from 6 s (384 k-points, light settings) to 15 s (1,152 k-points) on 4 vCPUs (AMD EPYC), summing to 56 s.", "r²SCAN relaxation (7 atoms, 486 k-points, 6 steps): 13 s on 4 vCPUs (AMD EPYC).", "r²SCAN single point with band energies (7 atoms, 512 k-points, bands at 242 k-points): 16 s on 4 vCPUs (AMD EPYC).", "Together these used 6.9 vCPU-minutes."]}}